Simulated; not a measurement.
{"formula": "GdCuS2", "space_group": "P2_1/c", "property": "lattice thermal conductivity", "of": {"temperature_K": 300}, "method": {"name": "the phonons' Boltzmann equation with three-phonon, four-phonon and isotope scattering but none by spins, and wave-like tunnelling between branches, on forces from r²SCAN", "program": "The DFT code, phono3py 4.13 and FourPhonon 1.3, with our own scripts for the force constants", "known_error": "In our test of r²SCAN near 300 K on 7 crystals with such strongly damped phonons, it was typically a factor of 1.4 from the measured value, and mostly too low. None of those was a metal or a magnet, or held hydrogen."}, "notes": ["The conductivity is a mean over directions, for the perfect lattice as it is at 0 K, whether or not that survives to this temperature.", "The force constants were fitted to the forces in 86 randomly displaced supercells, with Born charges found by perturbation theory with PBEsol, on the crystal as relaxed in that.", "The forces are those of the antiferromagnetic state that was calculated, at 0 K. Heat that the spins carry is left out, and so is their scattering of phonons. That scattering would lower the lattice's part, above all where the spins are disordered. In our test at 300 K, MnF₂, MnO and MnTe, and NiO and Fe₂O₃ with a U, came out at 0.7 to 1.4 times their measured conductivities, but Cr₂O₃ at 3.4 times.", "The strongest bonds set the cubic forces' share, which says little of a loosely held atom.", "The carriers' medians are weighted by the heat that each mode carries, and that of the free path needn't be the product of the other two. These medians follow whichever modes still carry the heat, so more scattering can raise them.", "Branches are counted from the lowest at each wavevector.", "The phonons' mesh has 441 wavevectors, and a listed mode's share of the heat is that of all its equivalent wavevectors together. The modes nearest Γ also stand for the longer waves that the mesh misses, so their shares, and those of the lowest frequencies, depend on the mesh. The four-phonon rates are sampled at random, so the lifetime and share of a mode that is scattered mostly that way can be far off.", "Tunnelling between branches is in the conductivity, and is left out of the shares of the heat and of the medians.", "An element's sites are numbered in the order in which the structure lists them.", "The heat capacity and the diffusivity too are the vibrations' alone.", "Wavevectors q are in the reciprocal axes of the conventional cell.", "The remaining notes are on the crystal's structure and ground state.", "The gap in r²SCAN is typically 20 to 30% too narrow, by our tests.", "r²SCAN can choose the wrong magnetic order, or give one to a crystal that really has none."], "caution": "Some of these results are doubtful; see the notes after them.", "values": {"conductivity_W_per_m_K": 1.9, "conductivity_by_axis_W_per_m_K": {"a": 1.8, "b": 2.1, "c": 1.8}, "isotopically_pure_conductivity_W_per_m_K": 1.9, "conductivity_in_100_nm_grains_W_per_m_K": 1.3, "conductivity_by_axis_within_one_100_nm_grain_W_per_m_K": {"a": 1.1, "b": 1.5, "c": 1.4}, "frequency_below_which_heat_is_carried_in_100_nm_grains_cm-1": {"50%": 44, "90%": 127}, "percent_of_heat_by_the_lowest_three_branches_in_100_nm_grains": 74, "lattice_thermal_diffusivity_mm2_per_s": 0.93, "isochoric_heat_capacity_MJ_per_m3_K": 2.04, "heat_carriers": {"median_free_path_nm": 38, "median_speed_km_per_s": 2.5, "median_lifetime_ps": 15, "percent_of_heat_capacity_that_carries_half_the_heat": 0.35}, "frequency_below_which_heat_is_carried_cm-1": {"50%": 38, "90%": 103}, "percent_of_heat_by_frequency_cm-1": {"0 to 20": 10, "20 to 40": 45, "40 to 60": 25, "60 to 80": 4, "80 to 100": 4, "100 to 120": 3, "120 to 140": 2, "140 to 160": 0, "over 160": 5}, "percent_of_heat_by_branch": {"1": 26, "2": 30, "3": 27, "4": 1, "5": 1, "6": 0, "7 to 48": 16}, "modes_that_carry_the_most_heat": [{"branch": 3, "at": "q = (1/9, 0, 0)", "equivalent_wavevectors": 2, "frequency_cm-1": 25, "speed_km_per_s": 4.3, "lifetime_ps": 61, "percent_of_heat": 6.4}, {"branch": 3, "at": "q = (0, 1/7, 0)", "equivalent_wavevectors": 2, "frequency_cm-1": 34, "speed_km_per_s": 4.9, "lifetime_ps": 36, "percent_of_heat": 6.3}, {"branch": 3, "at": "q = (1/9, 1/7, 0)", "equivalent_wavevectors": 4, "frequency_cm-1": 43, "speed_km_per_s": 4.4, "lifetime_ps": 18, "percent_of_heat": 4.0}, {"branch": 2, "at": "q = (0, 1/7, 1/7)", "equivalent_wavevectors": 4, "frequency_cm-1": 27, "speed_km_per_s": 2.6, "lifetime_ps": 35, "percent_of_heat": 3.0}, {"branch": 1, "at": "q = (0, 0, 1/7)", "equivalent_wavevectors": 2, "frequency_cm-1": 18, "speed_km_per_s": 2.5, "lifetime_ps": 59, "percent_of_heat": 2.9}, {"branch": 3, "at": "q = (1/9, 0, −1/7)", "equivalent_wavevectors": 2, "frequency_cm-1": 39, "speed_km_per_s": 4.5, "lifetime_ps": 22, "percent_of_heat": 2.9}, {"branch": 2, "at": "q = (1/9, 1/7, −1/7)", "equivalent_wavevectors": 4, "frequency_cm-1": 30, "speed_km_per_s": 2.5, "lifetime_ps": 35, "percent_of_heat": 2.5}, {"branch": 1, "at": "q = (1/9, 0, 0)", "equivalent_wavevectors": 2, "frequency_cm-1": 14, "speed_km_per_s": 2.5, "lifetime_ps": 69, "percent_of_heat": 2.5}], "heat_capacity_weighted_anharmonic_linewidth_percent_of_frequency": 4.3, "cubic_forces_at_classical_thermal_displacements_percent_of_harmonic": 20, "four_phonon_percent_of_heat_carrying_phonons_scattering": 17, "tunnelling_percent_of_conductivity": 13}, "structure": {"cell": {"a": 6.417, "b": 7.047, "c": 6.761, "beta": 97.59}, "sites": [["Gd", "4e", 0.1924, 0.0505, 0.3019], ["Cu", "4e", 0.4188, 0.6579, 0.4464], ["S", "4e", 0.0789, 0.7268, 0.4975], ["S", "4e", 0.412, 0.1153, 0.7209]], "relaxed_in": "r²SCAN", "starting_structure": "a measured one from the Crystallography Open Database"}, "ground_state": {"method": "r²SCAN", "program": "dft", "energy_above_hull_meV_per_atom": 0, "magnetic_order": "antiferromagnetic", "kind_of_order_is_decided_in_this_method": false}, "notes_on_the_results": {"notes": ["The conductivity would be 24% higher without four-phonon scattering, and unchanged in the relaxation-time approximation.", "Our own correction for the longest sound waves, which phono3py's mesh samples poorly, gives 17% of the conductivity.", "The grains' walls are taken to scatter every phonon. The conductivity in grains includes 0.24 W/(m K) of tunnelling, which was calculated again with the walls' scattering added to the modes' widths. The values by axis within one grain include tunnelling.", "Tunnelling isn't calculated again for the mean values without four-phonon scattering and with one isotope of each element, but is held at 0.24 W/(m K).", "By the fitted force constants, the lowest optical mode at Γ is 61 cm⁻¹, with 91% of its kinetic energy on Cu; and the lowest mode of the waves that double the cell, at q = (1/2, 0, 0), is 49 cm⁻¹, moving the atoms mostly along c, with 69% of its kinetic energy on Gd, 19% on Cu and 12% on S (11% on S1). A mode can be low because its atoms are heavy, so these shares needn't show which atom is held most loosely.", "At 300 K its phonons are strongly damped. Heat then also shifts their frequencies, which is left out, and can change the value by a third or more.", "A separate calculation of its harmonic spectrum, by frozen waves, found no imaginary mode at its own wavevectors.", "The remaining notes are on the crystal's structure and ground state.", "Learned potentials relaxed some other structures of this formula and put them higher, and DFT didn't calculate them, so one may still be lower.", "The magnetic order is undecided, since the lowest states are too close to rank with confidence.", "The gap depends on the order: in r²SCAN and on the same k-points, another state, with a net moment of 3.5 μB per formula unit, has a gap that is 0.09 eV narrower."]}, "run_times": {"this_property": ["Drawing of randomly displaced supercells: 2 s on 4 vCPUs (AMD EPYC).", "r²SCAN single point, 90 runs (spin-polarised): from 18 s (48 atoms, 2×2×2 k-mesh) to 2.1 min (80 atoms, 12 k-points) on 16 vCPUs, summing to 83 min.", "PBEsol single point (16 atoms, 36 k-points, spin-polarised): 20 s on 4 vCPUs (AMD EPYC).", "PBEsol single point (16 atoms, 150 k-points, spin-polarised): 19 s on 16 vCPUs (AMD EPYC).", "PBEsol relaxation (16 atoms, 60 k-points, spin-polarised, 6 steps): 21 s on 16 vCPUs (AMD EPYC).", "PBEsol single point with band energies, 2 runs (16 atoms, 150 k-points, spin-polarised): 26 s (bands at 67 k-points) and 35 s (bands at 146 k-points) on 16 vCPUs (AMD EPYC).", "PBEsol DFPT permittivity and Born charges with their ground state (16 atoms, 90 k-points, further k-points of its own for the field's response, spin-polarised): 4.0 min on 16 vCPUs (AMD EPYC).", "phono3py and FourPhonon, phonon Boltzmann transport with three-phonon scattering and randomly sampled four-phonon processes, after a fit of force constants to given forces (16 atoms, 441 three-phonon q-points): 4.2 min on 16 vCPUs (AMD EPYC).", "Together these used 25 vCPU-hours."]}}